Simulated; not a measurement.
{"formula": "Zn2Ga12Al5", "space_group": "C2/m", "property": "orbital make-up of the electronic states", "method": {"name": "r²SCAN, with Löwdin's projections of the states", "program": "our DFT code", "known_error": "In our tests on 61 crystals, our DFT code and VASP agreed within 0.05 eV on a centre and 1 point on a share nine times in ten, but another choice of orbitals often changes a share by 10 to 60% of itself, and typically moves a centre by 0.1 eV, or by 0.3 for an early metal's d and 0.7 for a metal's p."}, "notes": ["Our DFT code projects the states on free atoms' orbitals, made orthogonal by Löwdin's method, and our own script averages over energy, so counts and shares are approximate.", "A shell's centre is the mean energy of the middle 80% of its filled states, over all its element's atoms, and its marks are the means around their 10% and 90% points. Its count includes its share of the bonds, so a formally empty shell has one too.", "In our tests against measurement (in arXiv:1505.05245 and arXiv:2007.11150), r²SCAN put the d states of Zn and Cd 1.6 to 3.2 eV too high.", "Energies are from the Fermi level, and states are counted down to −17 eV. A shell may have gaps between its marks, so its centre is a mean and needn't be a level. Weight in a distant band can pull a mark far out, and the centre too.", "Densities of states are of both spins, and are converged to about 5%, except beside narrow peaks and in dips. Those at the Fermi level are averaged over about 0.1 eV, so beside a steep edge they take in its tail.", "The rest of the states lies in shells that aren't named, such as most elements' outer s, or in no orbital, as between the atoms. Most metals' empty p shells aren't projected on, so their neighbours' counts and shares take in part of that weight."], "caution": "The crystal's structure or ground state is in some doubt; see the notes after the results.", "values": {"filled_shells": {"Zn 3d": {"electrons_per_atom": 9.9, "centre_eV": -7.83, "lower_mark_eV": -8.1, "upper_mark_eV": -7.4}, "Ga 4s": {"electrons_per_atom": 1.2, "centre_eV": -5.68, "lower_mark_eV": -10.1, "upper_mark_eV": -1.2}, "Ga 4p": {"electrons_per_atom": 2.0, "centre_eV": -4.13, "lower_mark_eV": -9.0, "upper_mark_eV": -0.7}, "Al 3p": {"electrons_per_atom": 1.9, "centre_eV": -4.53, "lower_mark_eV": -9.4, "upper_mark_eV": -0.8}}, "states_at_the_fermi_level_per_eV_per_atom": 0.34, "mean_states_per_eV_per_atom_in_ranges_from_the_fermi_level": {"−1.5 to 0 eV": 0.35, "−0.3 to 0 eV": 0.36, "0 to 0.3 eV": 0.33, "0 to 1.5 eV": 0.37}, "shares_at_the_fermi_level_percent": {"Ga 4p": 49, "Ga 4s": 19, "Al 3p": 18, "the rest": 15}, "states_at_the_fermi_level_per_eV_per_atom_of_its_element": {"Zn 3d": 0.014, "Ga 4s": 0.1, "Ga 4p": 0.26, "Al 3p": 0.23}}, "structure": {"cell": {"a": 13.438, "b": 7.749, "c": 6.583, "beta": 103.02}, "sites": [["Zn", "4g", 0, 0.2952, 0], ["Ga", "4i", 0.0906, 0, 0.9226], ["Ga", "4i", 0.4136, 0, 0.6867], ["Ga", "8j", 0.0925, 0.2966, 0.658], ["Ga", "8j", 0.1948, 0.2068, 0.2418], ["Al", "2c", 0, 0, 0.5], ["Al", "4i", 0.2044, 0, 0.5816], ["Al", "4i", 0.3059, 0, 0.0201]], "relaxed_in": "r²SCAN", "starting_structure": "a calculated one from the Alexandria database"}, "ground_state": {"method": "r²SCAN", "program": "our DFT code", "energy_above_hull_meV_per_atom": 126, "magnetic_order": "none"}, "notes_on_the_results": {"notes": ["Within 1.5 eV of the Fermi level the density of states, per eV and atom and averaged over about 0.1 eV, is highest (0.40) at +0.60 eV. Within 1.5 eV of the Fermi level it is lowest (0.33) at +0.15 eV.", "The remaining notes are on the crystal's structure and ground state.", "The crystal's relaxation moved far from the starting structure."]}, "run_times": {"this_property": ["Our DFT code, r²SCAN single point with density of states (19 atoms, 6×6×6 k-mesh, 10×10×10 k-mesh for the density of states): 2.7 min on 16 vCPUs (Intel Xeon)."]}}